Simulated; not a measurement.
{"formula": "Si7C", "space_group": "P-43m", "property": "orbital make-up of the electronic states", "method": {"name": "r²SCAN, with Löwdin's projections of the states", "program": "our DFT code", "known_error": "In our tests on 61 crystals, our DFT code and VASP agreed within 0.05 eV on a centre and 1 point on a share nine times in ten, but another choice of orbitals often changes a share by 10 to 60% of itself, and typically moves a centre by 0.1 eV, or by 0.3 for an early metal's d and 0.7 for a metal's p."}, "notes": ["Our DFT code projects the states on free atoms' orbitals, made orthogonal by Löwdin's method, and our own script averages over energy, so counts and shares are approximate.", "A shell's centre is the mean energy of the middle 80% of its filled states, over all its element's atoms, and its marks are the means around their 10% and 90% points. Its count includes its share of the bonds, so a formally empty shell has one too.", "Energies are from the Fermi level, and states are counted down to −17 eV. A shell may have gaps between its marks, so its centre is a mean and needn't be a level. Weight in a distant band can pull a mark far out, and the centre too.", "Densities of states are of both spins, and are converged to about 5%, except beside narrow peaks and in dips. Those at the Fermi level are averaged over about 0.1 eV, so beside a steep edge they take in its tail.", "The rest of the states lies in shells that aren't named, such as most elements' outer s, or in no orbital, as between the atoms."], "values": {"filled_shells": {"Si 3p": {"electrons_per_atom": 2.7, "centre_eV": -4.1, "lower_mark_eV": -9.5, "upper_mark_eV": -1.1}, "C 2p": {"electrons_per_atom": 3.5, "centre_eV": -4.99, "lower_mark_eV": -8.7, "upper_mark_eV": -2.6}}, "states_at_the_fermi_level_per_eV_per_atom": 0.024, "mean_states_per_eV_per_atom_in_ranges_from_the_fermi_level": {"−1.5 to 0 eV": 0.28, "−0.3 to 0 eV": 0.066, "0 to 0.3 eV": 0.012, "0 to 1.5 eV": 0.16}, "shares_at_the_fermi_level_percent": {"Si 3p": 75, "C 2p": 8, "the rest": 17}, "states_at_the_fermi_level_per_eV_per_atom_of_its_element": {"Si 3p": 0.02, "C 2p": 0.016}}, "structure": {"cell": {"a": 5.172}, "sites": [["Si", "3c", 0, 0.5, 0.5], ["Si", "4e", 0.2249, 0.2249, 0.2249], ["C", "1a", 0, 0, 0]], "relaxed_in": "r²SCAN", "starting_structure": "an ordered model of a disordered alloy, made by putting other elements into a structure from the Materials Project or the Crystallography Open Database and relaxing it with the learned potential PET-OMat"}, "ground_state": {"method": "r²SCAN", "program": "our DFT code", "energy_above_hull_meV_per_atom": 261, "magnetic_order": "none"}, "notes_on_the_results": {"notes": ["Within 1.5 eV of the Fermi level the density of states, per eV and atom and averaged over about 0.1 eV, is highest (0.51) at −0.70 eV. It stays above half of that from −2.03 to −0.53 eV. Within 1.5 eV of the Fermi level it is lowest (0.011) at +0.15 eV."]}, "run_times": {"this_property": ["Our DFT code, r²SCAN single point with density of states (8 atoms, 7×7×7 k-mesh, 13×13×13 k-mesh for the density of states): 13 s on 4 vCPUs (AMD EPYC)."]}}